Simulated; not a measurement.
{"material": "amorphous SiO₂/largely crystalline HfO₂ with an oxide layer of 50% In and 50% Sn", "family": "dipole layers between amorphous silica and largely crystalline hafnia", "design": {"dopant": "Sn", "codopant": "In", "share": 50}, "added_cations_1e14_per_cm2": {"In": 3.63, "Sn": 3.63}, "method": "Learned potentials made this structure. NEP89 quenched the two films, and PET-MAD relaxed them, and then, with every mass set to 25 u, melted the middle of the stack at 5000 K, held it at 3200 K for 4.5 ps, cooled it to 1400 K in 9 ps and then to 100 K, and relaxed it. r²SCAN at 500 eV (PAW, Γ point, dipole correction) then relaxed it for up to 12 steps, towards 0.12 eV/Å. Atoms tagged 0 stayed where the potentials put them, and those tagged 2 moved as one body. The undoped stacks' and crystalline oxides' values were calculated beforehand in the DFT code, with the same PAW files. A threshold shift is the vacuum step of a blank, which is the same stack with a layer of HfO₂, less this stack's.", "check_against_measurements": "This method missed its check: for six elements, differences between mean shifts were 0.32 V off, where 0.25 was allowed and predicting no change gives 0.44. That supports a large change's direction, and not its size. The other quantities are unchecked. No measured shift was compared for In. No measured shift was compared for Sn.", "limits": "There is no silicon channel, gate metal or fixed charge, and the layer was put at the interface by hand. The potentials have no explicit long-range electrostatics. PET-MAD's energies favour large dipoles more than r²SCAN's do, so it probably exaggerates differences between layers. The slab's free faces can set its gap. The melt's height is fixed by an assumed volume for each oxide, which the added thickness mostly repeats.", "note": "This is one small glass. Its step scatters from glass to glass by 0.6 to 1.2 V, depending on the layer, so only the mean of many is a prediction. A state's shares are as the DFT code divides it among the atoms, and another division would give other shares.", "zero_of_the_shifts": "The blank only adds HfO₂ to HfO₂, which should shift nothing, yet its vacuum step lies 0.26 ± 0.05 V from that of the stack with no layer, for an unknown cause. So the zero of these shifts is unsure by about that much, and those from the blank were mostly more negative than the measured ones. This layer's mean shift is negative from the blank and positive from the stack with no layer, so the calculation doesn't show which way it moves a threshold.", "threshold_shift_of_all_cells_V": {"mean": -0.106, "standard_error": 0.069, "cells": 125, "mean_from_the_stack_with_no_layer": 0.149}, "r2SCAN": {"vacuum_step_hafnia_less_silica_eV": -1.177, "slab_gap_eV": 2.748, "highest_filled_state_shares": {"Si": 0.0, "O": 0.96, "Hf": 0.04, "In": 0.0, "Sn": 0.0}, "lowest_empty_state_shares": {"Si": 0.02, "O": 0.55, "Hf": 0.08, "In": 0.25, "Sn": 0.09}, "threshold_shift_V": -0.241, "largest_force_left_eV_per_angstrom": 0.177, "dopants": {"In": {"effective_coordination_number": 4.98, "oxygen_bond_angstrom": 2.16, "share_of_its_oxygens_on_Si": 0.3, "share_of_its_oxygens_on_Hf": 0.75}, "Sn": {"effective_coordination_number": 5.58, "oxygen_bond_angstrom": 2.044, "share_of_its_oxygens_on_Si": 0.53, "share_of_its_oxygens_on_Hf": 0.47}}, "Si_O_Si_bridges": 41, "oxygens_on_one_Si": 16, "O_O_bonds": 0}, "structure_from_the_learned_potentials": {"cell_angstrom": [10.5, 10.5, 29.0], "elements": "Si O O Si Si Si Si O O Si Si O Si O O O O O O Si O O Si O O O O Si O Si O Si O O O O O O Si O O O Si O Si O Si Si O Si O Si Si O O Si O O O O O O O Si O Si O O O O O O O O O Hf Hf Hf O O O Hf O Hf O Hf O Hf Hf Hf O O O Hf O O Hf Hf O O Hf Hf O O O Hf O O Hf O O Hf O O O O O Hf Hf O O Hf O O Hf O O Hf Hf O O O O O O O O O O O Hf O O O O O O O O O In O O In O O O Sn O In O O Sn In Sn Sn", "tags": "0001100000110101011101100110010111110111010011111000110111100100101010101212122222122221221121121121212111221112112121221122122221112112112111221111111111111111111111", "positions_angstrom": [[0.76, 0.581, 5.878], [4.452, 4.374, 8.044], [8.65, 3.185, 6.767], [3.909, 2.403, 11.094], [9.987, 4.847, 10.453], [4.683, 7.5, 6.577], [5.706, 1.906, 5.97], [0.191, 9.733, 6.584], [2.17, 0.05, 5.225], [8.631, 1.666, 6.178], [6.056, 6.796, 10.503], [4.455, 7.072, 10.262], [9.533, 9.768, 7.727], [2.496, 2.422, 12.061], [4.379, 6.017, 5.964], [0.765, 4.22, 11.337], [1.183, 1.844, 6.803], [10.071, 0.588, 11.975], [8.64, 4.486, 11.264], [9.218, 1.082, 13.304], [5.341, 3.475, 5.705], [5.722, 10.091, 9.275], [8.526, 4.171, 12.85], [3.704, 10.429, 7.48], [3.813, 7.754, 7.933], [3.038, 1.478, 15.449], [1.41, 7.06, 12.363], [9.352, 4.511, 7.37], [2.787, 3.875, 6.067], [1.903, 3.911, 12.449], [4.206, 8.718, 5.587], [2.667, 6.634, 16.499], [10.116, 10.088, 9.233], [9.558, 5.261, 13.466], [7.638, 1.716, 16.161], [5.565, 10.424, 11.911], [7.197, 1.58, 5.427], [6.624, 8.208, 11.065], [3.2, 4.382, 9.055], [6.062, 5.56, 11.499], [8.646, 0.603, 7.42], [5.117, 2.613, 12.129], [1.56, 3.396, 7.014], [2.054, 3.38, 8.559], [3.182, 7.262, 9.319], [3.195, 4.951, 12.574], [0.755, 7.565, 10.979], [4.448, 9.869, 12.948], [10.39, 6.398, 10.272], [7.62, 7.162, 7.726], [9.89, 1.242, 5.184], [4.726, 0.668, 8.51], [6.45, 9.768, 10.717], [3.766, 3.876, 10.432], [8.622, 8.436, 7.723], [9.56, 10.056, 10.775], [6.975, 6.643, 9.141], [3.995, 1.394, 9.81], [4.794, 3.596, 14.932], [9.582, 4.357, 8.966], [0.354, 4.46, 6.735], [10.143, 8.671, 11.344], [4.675, 0.869, 5.25], [4.265, 4.461, 6.419], [7.968, 10.342, 10.692], [3.661, 10.243, 5.855], [2.489, 5.816, 9.102], [8.454, 5.859, 7.142], [1.968, 8.115, 9.994], [5.608, 1.663, 7.587], [8.987, 2.635, 13.054], [6.298, 7.531, 6.839], [7.002, 5.369, 16.109], [6.638, 1.449, 23.813], [2.073, 6.595, 14.921], [5.2, 1.448, 22.288], [5.578, 10.315, 19.168], [10.456, 4.943, 22.283], [6.312, 10.197, 22.001], [9.083, 4.942, 23.752], [3.786, 6.703, 21.808], [10.45, 1.447, 22.285], [2.936, 0.067, 18.14], [5.198, 8.449, 22.293], [3.784, 10.201, 21.805], [7.786, 10.196, 23.386], [9.045, 3.188, 21.8], [0.383, 8.755, 16.653], [7.788, 6.696, 23.386], [7.789, 3.193, 23.384], [7.68, 5.42, 19.897], [1.662, 5.058, 16.705], [3.827, 8.453, 23.765], [9.642, 2.088, 16.446], [10.279, 4.928, 20.154], [9.038, 6.698, 21.801], [1.465, 1.284, 18.677], [9.206, 9.962, 19.487], [1.386, 8.448, 23.813], [5.478, 10.291, 17.154], [2.536, 6.698, 23.39], [8.15, 3.533, 19.793], [6.321, 3.196, 21.992], [1.675, 7.53, 17.47], [2.297, 3.057, 19.299], [4.346, 3.278, 19.502], [1.072, 3.195, 21.992], [6.644, 4.944, 23.813], [0.232, 5.361, 14.964], [3.82, 7.991, 16.193], [4.873, 6.161, 14.082], [2.537, 3.196, 23.387], [4.307, 2.989, 17.481], [5.158, 8.559, 20.062], [1.065, 6.698, 22.0], [7.15, 4.229, 13.636], [1.063, 10.199, 21.999], [9.337, 6.79, 19.711], [2.533, 10.199, 23.389], [9.079, 8.448, 23.756], [9.369, 2.932, 18.358], [6.144, 6.818, 19.702], [3.828, 1.448, 23.762], [3.794, 3.194, 21.804], [3.093, 3.441, 15.996], [6.313, 6.699, 22.002], [1.392, 4.945, 23.813], [10.45, 8.448, 22.285], [5.204, 4.945, 22.289], [10.429, 8.437, 20.148], [10.493, 1.033, 20.071], [7.778, 8.047, 19.9], [9.035, 10.198, 21.799], [5.007, 5.07, 20.119], [6.526, 3.221, 18.73], [6.639, 8.447, 23.816], [4.944, 1.46, 20.106], [9.112, 8.536, 17.773], [1.386, 1.451, 23.814], [7.45, 0.321, 19.266], [3.591, 10.129, 16.259], [9.72, 3.92, 15.852], [3.832, 4.947, 23.758], [9.078, 1.442, 23.758], [6.311, 7.112, 17.783], [9.952, 7.255, 15.58], [3.952, 5.609, 16.733], [7.017, 8.114, 15.501], [2.991, 10.466, 12.667], [4.327, 8.292, 12.707], [6.85, 10.277, 15.391], [8.06, 0.099, 13.768], [1.173, 2.467, 17.047], [0.568, 4.324, 18.325], [4.91, 10.148, 14.52], [10.315, 1.126, 14.596], [1.492, 3.834, 14.055], [8.224, 6.955, 16.718], [9.481, 5.884, 17.887], [1.748, 0.861, 13.908], [10.397, 0.166, 17.636], [1.702, 9.668, 15.461], [3.157, 6.875, 13.231], [6.332, 3.388, 16.518], [5.324, 4.421, 13.005], [5.469, 6.759, 15.897]]}, "structure_after_r2SCAN": {"cell_angstrom": [10.5, 10.5, 29.0], "elements": "Si O O Si Si Si Si O O Si Si O Si O O O O O O Si O O Si O O O O Si O Si O Si O O O O O O Si O O O Si O Si O Si Si O Si O Si Si O O Si O O O O O O O Si O Si O O O O O O O O O Hf Hf Hf O O O Hf O Hf O Hf O Hf Hf Hf O O O Hf O O Hf Hf O O Hf Hf O O O Hf O O Hf O O Hf O O O O O Hf Hf O O Hf O O Hf O O Hf Hf O O O O O O O O O O O Hf O O O O O O O O O In O O In O O O Sn O In O O Sn In Sn Sn", "tags": "0001100000110101011101100110010111110111010011111000110111100100101010101212122222122221221121121121212111221112112121221122122221112112112111221111111111111111111111", "positions_angstrom": [[0.76, 0.581, 5.878], [4.452, 4.374, 8.044], [8.65, 3.185, 6.767], [3.833, 2.214, 11.239], [9.961, 5.023, 10.378], [4.683, 7.5, 6.577], [5.706, 1.906, 5.97], [0.191, 9.733, 6.584], [2.17, 0.05, 5.225], [8.631, 1.666, 6.178], [6.079, 6.885, 10.472], [4.46, 7.235, 10.357], [9.533, 9.768, 7.727], [2.321, 2.683, 12.104], [4.379, 6.017, 5.964], [0.778, 4.493, 11.218], [1.183, 1.844, 6.803], [10.156, 0.853, 11.764], [8.639, 4.689, 11.228], [9.4, 1.376, 13.14], [5.341, 3.475, 5.705], [5.777, 10.066, 9.192], [8.589, 4.407, 12.816], [3.704, 10.429, 7.48], [3.813, 7.754, 7.933], [3.165, 1.882, 15.232], [1.427, 7.054, 12.237], [9.352, 4.511, 7.37], [2.787, 3.875, 6.067], [1.929, 4.256, 12.318], [4.206, 8.718, 5.587], [2.797, 7.103, 16.252], [10.256, 10.096, 9.16], [9.466, 5.622, 13.411], [7.836, 2.122, 15.904], [5.897, 10.577, 11.795], [7.197, 1.58, 5.427], [6.693, 8.262, 11.055], [3.239, 4.308, 9.104], [6.12, 5.573, 11.347], [8.646, 0.603, 7.42], [5.063, 2.668, 12.213], [1.56, 3.396, 7.014], [2.054, 3.38, 8.559], [3.212, 7.272, 9.33], [3.306, 5.182, 12.336], [0.752, 7.66, 10.895], [4.666, 10.267, 12.757], [10.278, 6.6, 10.148], [7.62, 7.162, 7.726], [9.89, 1.242, 5.184], [4.726, 0.668, 8.51], [6.599, 9.802, 10.578], [3.747, 3.693, 10.45], [8.622, 8.436, 7.723], [9.693, 10.183, 10.686], [6.963, 6.681, 9.122], [4.008, 1.331, 9.816], [4.862, 4.01, 14.757], [9.582, 4.357, 8.966], [0.354, 4.46, 6.735], [10.297, 8.864, 11.388], [4.675, 0.869, 5.25], [4.265, 4.461, 6.419], [8.11, 10.343, 10.484], [3.661, 10.243, 5.855], [2.6, 5.784, 9.246], [8.454, 5.859, 7.142], [1.98, 8.155, 9.918], [5.608, 1.663, 7.587], [9.31, 2.965, 13.008], [6.298, 7.531, 6.839], [7.175, 5.828, 15.781], [6.876, 1.865, 23.489], [2.216, 7.033, 14.684], [5.437, 1.864, 21.963], [5.81, 10.734, 18.921], [10.693, 5.359, 21.959], [6.55, 10.613, 21.676], [9.32, 5.358, 23.427], [4.024, 7.119, 21.484], [10.688, 1.864, 21.96], [3.189, 0.468, 17.911], [5.435, 8.865, 21.969], [4.022, 10.617, 21.481], [8.023, 10.612, 23.061], [9.282, 3.604, 21.476], [0.521, 9.271, 16.221], [8.025, 7.112, 23.061], [8.026, 3.609, 23.059], [7.944, 5.766, 19.578], [1.778, 5.546, 16.491], [4.064, 8.869, 23.441], [9.813, 2.478, 16.204], [10.628, 5.409, 19.839], [9.276, 7.114, 21.476], [1.714, 1.685, 18.447], [9.414, 10.385, 19.11], [1.624, 8.864, 23.488], [5.698, 10.702, 16.911], [2.773, 7.114, 23.066], [8.19, 3.839, 19.5], [6.559, 3.612, 21.668], [1.773, 8.069, 17.13], [2.492, 3.44, 19.068], [4.528, 3.699, 19.214], [1.309, 3.612, 21.668], [6.881, 5.36, 23.489], [0.328, 5.844, 14.75], [3.985, 8.415, 15.953], [5.035, 6.513, 13.745], [2.775, 3.612, 23.062], [4.397, 3.39, 17.229], [5.447, 8.95, 19.777], [1.302, 7.114, 21.675], [7.185, 4.215, 13.548], [1.3, 10.615, 21.675], [9.612, 7.164, 19.418], [2.771, 10.615, 23.065], [9.316, 8.864, 23.431], [9.476, 3.333, 18.118], [6.4, 7.205, 19.372], [4.066, 1.864, 23.437], [4.031, 3.61, 21.48], [3.157, 3.865, 15.826], [6.551, 7.115, 21.677], [1.629, 5.361, 23.488], [10.687, 8.864, 21.961], [5.442, 5.361, 21.964], [10.633, 8.875, 19.766], [10.702, 1.45, 19.768], [8.058, 8.443, 19.441], [9.272, 10.614, 21.474], [5.255, 5.482, 19.804], [6.644, 3.648, 18.334], [6.876, 8.863, 23.491], [5.181, 1.895, 19.809], [9.116, 9.277, 17.157], [1.623, 1.867, 23.49], [7.668, 0.818, 19.037], [3.792, 10.534, 16.035], [9.927, 4.33, 15.701], [4.069, 5.363, 23.433], [9.316, 1.859, 23.434], [6.453, 7.544, 17.463], [10.073, 7.765, 15.21], [4.07, 6.046, 16.478], [7.081, 8.515, 15.125], [3.437, 11.206, 12.22], [4.037, 8.819, 12.619], [7.044, 10.657, 15.201], [8.177, 0.46, 13.54], [1.356, 2.905, 16.835], [0.685, 4.695, 18.02], [5.065, 10.582, 14.31], [10.481, 1.324, 14.438], [1.571, 4.348, 13.923], [8.338, 7.508, 16.388], [9.651, 6.483, 17.528], [1.957, 1.22, 13.67], [10.678, 0.618, 17.348], [1.964, 10.042, 15.048], [3.273, 7.109, 12.971], [6.537, 3.823, 16.122], [5.358, 4.534, 12.837], [5.593, 7.139, 15.58]]}, "run_times": ["melt and quench of 2 cells with the learned potential PET-MAD, 64 runs (166 atoms): 2,500 to 6,075 s each on 4 vCPUs (AMD EPYC, Intel Xeon).", "r²SCAN relaxation, 127 runs (166 atoms): 131 to 1,155 s each on 16 vCPUs (AMD EPYC, Intel Xeon).", "HSE06 single point, 4 runs (166 atoms): 437 to 1,219 s each on 16 vCPUs (AMD EPYC, Intel Xeon)."]}